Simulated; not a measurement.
{"formula": "LiV(HPO4)(PO4)", "space_group": "P2_1", "property": "magnetic ground state among collinear orders", "method": {"name": "r²SCAN+U (U = 1 eV on V)", "program": "dft", "known_error": "On oxides and halides with a U in our tests, it told rightly whether a magnet has a net moment or is an antiferromagnet in 158 of 184, missed measured ordered moments by 0.3 μB on average, and gave an order to 10 of 11 that really have none. Its competing phases and elements may have used any of our builds. Put on one zero, their energies agreed within 0.13 meV per atom in nine of ten, but about one magnetic run in fifty ended in another state."}, "notes": ["The moments are spins alone, and a site's is that within a sphere whose radius is about 0.4 of its atom's shortest bond.", "A label such as O6 counts that element's sites, in the structure's order.", "A U can give moments to a compound with one d electron that really has none, as it does the metal SrVO₃, and VO₂, whose ions really pair."], "caution": "Some of these results are doubtful; see the notes after them.", "structure": {"cell": {"a": 4.817, "b": 7.884, "c": 7.365, "beta": 104.92}, "sites": [["Li", "2a", 0.1494, 0, 0.103], ["V", "2a", 0.2621, 0.6202, 0.2662], ["H", "2a", 0.2957, 0.6374, 0.7667], ["P", "2a", 0.116, 0.9653, 0.4841], ["P", "2a", 0.373, 0.2832, 0.0063], ["O", "2a", 0.0109, 0.5588, 0.6955], ["O", "2a", 0.0773, 0.452, 0.3805], ["O", "2a", 0.1098, 0.1788, 0.9005], ["O", "2a", 0.2123, 0.7882, 0.4425], ["O", "2a", 0.2718, 0.4547, 0.0598], ["O", "2a", 0.3912, 0.063, 0.6005], ["O", "2a", 0.4117, 0.8026, 0.1136], ["O", "2a", 0.495, 0.1773, 0.1863]], "relaxed_in": "r²SCAN+U (U = 1 eV on V)", "starting_structure": "a calculated one from the Alexandria database"}, "values": {"magnetic_order": "ferromagnetic", "kind_of_order_is_decided_in_this_method": true, "net_moment_μB_per_formula_unit": 1.0, "magnetisation_T": 0.086, "site_moments_μB": {"V": 0.79, "O6": -0.05}, "list_of_orders": [{"order": "parallel spins", "energy_meV_per_magnetic_atom": 0}, {"order": "spins opposed in all of the V–V pairs at 4.82 Å, none at 5.35 Å, none at 5.67 Å and all at 7.36 Å", "energy_meV_per_magnetic_atom": 0.7}, {"order": "spins opposed in none of the V–V pairs at 4.82 Å, none at 5.35 Å, all at 5.67 Å and all at 7.36 Å", "energy_meV_per_magnetic_atom": 0.7}, {"order": "spins opposed in half of the V–V pairs at 4.82 Å, 1/4 at 5.35 Å, 1/4 at 5.67 Å and all at 7.36 Å", "energy_meV_per_magnetic_atom": 1.0}]}, "ground_state": {"method": "r²SCAN+U", "program": "dft", "energy_above_hull_meV_per_atom": 22}, "notes_on_the_results": {"notes": ["By their coarse meshes of k-points, the list's energies can be several meV off.", "This is the lowest state found from 14 collinear starts. The list's distances and energies, per V, are from rougher runs with fewer k-points, on the structure relaxed from parallel spins. With the full k-points, and relaxed only where that promised a gain, the best other state lies 0.7 meV per V higher. The list leaves out further states, from +1.2 up.", "The electrons with a U may settle in several states, and this is the lowest that a search found in this cell."]}}